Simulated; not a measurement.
{"formula": "Gd2GeB2O8", "space_group": "Pbcn", "property": "altermagnetism and spin splitting", "method": {"name": "r²SCAN", "program": "dft", "known_error": "Its classing of a given order agreed with a second analysis for all 137 antiferromagnets in our tests, so it is as sure as the calculated order and structure."}, "notes": ["These values belong to the calculated collinear order, which may well not be the real one, and another order would have others.", "The remaining notes are on the crystal's structure and ground state.", "The gap in r²SCAN is typically 20 to 30% too narrow, by our tests.", "r²SCAN can choose the wrong magnetic order, or give one to a crystal that really has none."], "caution": "Some of these results are doubtful; see the notes after them.", "structure": {"cell": {"a": 13.518, "b": 4.421, "c": 9.337}, "sites": [["Gd", "8d", 0.1401, 0.0414, 0.0257], ["Ge", "4c", 0, 0.5748, 0.25], ["B", "8d", 0.2003, 0.4692, 0.2965], ["O", "8d", 0.0045, 0.2033, 0.9019], ["O", "8d", 0.1067, 0.343, 0.2327], ["O", "8d", 0.1922, 0.4622, 0.45], ["O", "8d", 0.2159, 0.2178, 0.7413]], "relaxed_in": "r²SCAN", "starting_structure": "a measured one from the Crystallography Open Database"}, "values": {"is_altermagnet": false, "largest_spin_moment_within_a_sphere_μB": 6.86, "best_other_order_less_best_altermagnet_meV_per_magnetic_atom": -0.2}, "ground_state": {"method": "r²SCAN", "program": "dft", "energy_above_hull_meV_per_atom": 0, "magnetic_order": "antiferromagnetic", "kind_of_order_is_decided_in_this_method": false}, "notes_on_the_results": {"notes": ["In the calculated order, spins are opposed in all of the Gd–Gd pairs at 3.70 Å and in all at 3.84 Å. The real crystal's pattern can be another.", "It isn't an altermagnet, since an inversion takes one spin's atoms to the other's, which makes the two spins' bands the same at every k-point. Of the orders that were searched, the best altermagnet lies within 0.5 meV per Gd of it, which is too close to rank. That compares the best order of each sort on the structure and k-points of the search's rougher runs, and so leaves out what each gains by relaxing.", "The remaining notes are on the crystal's structure and ground state.", "The magnetic order is undecided, since the lowest states are too close to rank with confidence.", "The gap depends on the order: in r²SCAN and on the same k-points, another state, with a net moment of 3.5 μB per formula unit, has a gap that is 0.06 eV narrower."]}}